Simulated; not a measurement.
{"formula": "Zr6FeBi2", "space_group": "P-62m", "property": "magnetic ground state among collinear orders", "method": {"name": "r²SCAN", "program": "dft", "known_error": "On metals of V to Ni other than oxides and halides in our tests, it told rightly whether a magnet has a net moment or is an antiferromagnet in 82 of 96, made strong magnets' net moments 14% too large on average, and gave moments to 13 of 22 that have no magnetic order. Its competing phases and elements may have used any of our builds. Put on one zero, their energies agreed within 0.13 meV per atom in nine of ten, but about one magnetic run in fifty ended in another state."}, "notes": ["The moments are spins alone, and a site's is that within a sphere whose radius is about 0.4 of its atom's shortest bond.", "A label such as Zr1 counts that element's sites, in the structure's order.", "The values with spin–orbit coupling rest on a further run, with no atom moved and the spins started along c. All the others leave it out.", "Plain r²SCAN's moments in the antiferromagnetic metals that we tested were about right where the measured ones are large, but 1 to 2 μB too high where those are about 2 μB or less. Plain r²SCAN also gives moments, small or large, to many metals that have no magnetic order."], "caution": "Some of these results are doubtful; see the notes after them.", "values": {"magnetic_order": "antiferromagnetic", "kind_of_order_is_decided_in_this_method": true, "net_moment_μB_per_formula_unit": 0.0, "site_moments_μB": {"Zr1": 0.0, "Zr2": [0.06, -0.06], "Fe": [2.08, -2.08]}, "with_spin_orbit": {"sizes_of_spin_moments_μB": {"Fe": 2.08}}, "without_it_on_the_same_k_points": {"sizes_of_spin_moments_μB": {"Fe": 2.09}}, "list_of_orders": [{"order": "spins opposed in none of the Fe–Fe pairs at 3.73 Å and 1/3 at 7.88 Å", "energy_meV_per_magnetic_atom": -1.0}, {"order": "the ground state's order (spins opposed in none of the Fe–Fe pairs at 3.73 Å and 2/3 at 7.88 Å)", "energy_meV_per_magnetic_atom": -0.1}, {"order": "parallel spins", "energy_meV_per_magnetic_atom": 0}, {"order": "spins opposed in half of the Fe–Fe pairs at 3.73 Å and none at 7.88 Å", "energy_meV_per_magnetic_atom": 17.3}, {"order": "spins opposed in all of the Fe–Fe pairs at 3.73 Å and 2/3 at 7.88 Å", "energy_meV_per_magnetic_atom": 74}]}, "structure": {"cell": {"a": 7.883, "c": 3.732}, "sites": [["Zr", "3f", 0.3953, 0, 0], ["Zr", "3g", 0.7645, 0, 0.5], ["Fe", "1a", 0, 0, 0], ["Bi", "2d", "1/3", "2/3", 0.5]], "relaxed_in": "r²SCAN", "starting_structure": "a calculated one from the Materials Project"}, "ground_state": {"method": "r²SCAN", "program": "dft", "energy_above_hull_meV_per_atom": 0}, "notes_on_the_results": {"notes": ["By their coarse meshes of k-points, the list's energies can be several meV off.", "Spins are parallel out to 7.46 Å, and opposed in 2/3 of the Fe–Fe pairs at 7.88 Å and in 2/3 at 8.72 Å. The spins form alternating (100) layers, 6.8 Å apart.", "This is the lowest state found from 12 collinear starts. The list's distances and energies, per Fe, are from rougher runs with fewer k-points, on the structure relaxed from parallel spins. With the full k-points, and relaxed only where that promised a gain, this state lies 5.7 meV per Fe below parallel spins. Relaxing this order promised next to no gain, so its structure is the one to which the parallel start relaxed. The order that is lowest in the list ends 1.0 meV per Fe above this one. The list leaves out further states, from +30 up."]}}